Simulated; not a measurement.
{"formula": "Hg3NbF6", "space_group": "P-31m", "property": "orbital make-up of the electronic states", "method": {"name": "r²SCAN+rVV10, with Löwdin's projections of the states", "program": "our DFT code", "known_error": "In our tests on 61 crystals, our DFT code and VASP agreed within 0.05 eV on a centre and 1 point on a share nine times in ten, but another choice of orbitals often changes a share by 10 to 60% of itself, and typically moves a centre by 0.1 eV, or by 0.3 for an early metal's d and 0.7 for a metal's p."}, "notes": ["Our DFT code projects the states on free atoms' orbitals, made orthogonal by Löwdin's method, and our own script averages over energy, so counts and shares are approximate.", "A shell's centre is the mean energy of the middle 80% of its filled states, over all its element's atoms, and its marks are the means around their 10% and 90% points. Its count includes its share of the bonds, so a formally empty shell has one too.", "What a shell has below the lowest energy that is counted, as in the 2s bands of N, O and F, is left out, so its count can be short.", "Energies are from the Fermi level, and states are counted down to −12 eV, or −17 for Hg 5d. A shell may have gaps between its marks, so its centre is a mean and needn't be a level. Weight in a distant band can pull a mark far out, and the centre too.", "Densities of states are of both spins, and are converged to about 5%, except beside narrow peaks and in dips. Those at the Fermi level are averaged over about 0.1 eV, so beside a steep edge they take in its tail.", "These states are calculated without spin–orbit coupling, which would split Hg 5d."], "caution": "Some of these results are doubtful; see the notes after them.", "structure": {"cell": {"a": 5.047, "c": 7.419}, "sites": [["Hg", "1a", 0, 0, 0], ["Hg", "2c", "1/3", "2/3", 0], ["Nb", "1b", 0, 0, 0.5], ["F", "6k", 0.3044, 0, 0.3475]], "relaxed_in": "r²SCAN+rVV10", "starting_structure": "a calculated one from the Materials Project"}, "values": {"filled_shells": {"Hg 5d": {"electrons_per_atom": 10.0, "centre_eV": -7.08, "lower_mark_eV": -8.4, "upper_mark_eV": -6.0}, "Nb 4d": {"electrons_per_atom": 2.2, "centre_eV": -6.83, "lower_mark_eV": -7.6, "upper_mark_eV": -5.9}, "F 2p": {"electrons_per_atom": 5.5, "centre_eV": -5.26, "lower_mark_eV": -7.1, "upper_mark_eV": -4.2}}, "states_at_the_fermi_level_per_eV_per_atom": 0.082, "mean_states_per_eV_per_atom_in_ranges_from_the_fermi_level": {"−1.5 to 0 eV": 0.075, "−0.3 to 0 eV": 0.082, "0 to 0.3 eV": 0.083, "0 to 1.5 eV": 0.081}, "shares_at_the_fermi_level_percent": {"Hg 5d": 4, "F 2p": 2, "Nb 4d": 1, "the rest": 93}, "states_at_the_fermi_level_per_eV_per_atom_of_its_element": {"Hg 5d": 0.011, "Nb 4d": 0.009, "F 2p": 0.002}}, "ground_state": {"method": "r²SCAN+rVV10", "program": "our DFT code", "energy_above_hull_meV_per_atom": 0, "magnetic_order": "none"}, "notes_on_the_results": {"notes": ["Within 1.5 eV of the Fermi level the density of states, per eV and atom and averaged over about 0.1 eV, is highest (0.10) at +1.10 eV. Within 1.5 eV of the Fermi level it is lowest (0.063) at the upper end of that range.", "The rest of the states lies in shells that aren't named, such as most elements' outer s, or in no orbital, as between the atoms. At the Fermi level it is so large that the named shells are a poor description. Most metals' empty p shells aren't projected on, so their neighbours' counts and shares take in part of that weight."]}, "run_times": {"this_property": ["Our DFT code, r²SCAN+rVV10 single point with density of states (10 atoms, 320 k-points, 2,025-point k-mesh for the density of states): 14 s on 16 vCPUs (AMD EPYC)."]}}